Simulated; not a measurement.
{"formula": "Ti2CrIr", "space_group": "P4/mmm", "property": "magnetic ground state among collinear orders", "method": {"name": "r²SCAN", "program": "dft", "known_error": "On metals of V to Ni other than oxides and halides in our tests, it told rightly whether a magnet has a net moment or is an antiferromagnet in 82 of 96, made strong magnets' net moments 14% too large on average, and gave moments to 13 of 22 that have no magnetic order. Its competing phases and elements may have used any of our builds. Put on one zero, their energies agreed within 0.13 meV per atom in nine of ten, but about one magnetic run in fifty ended in another state."}, "notes": ["The moments are spins alone, and a site's is that within a sphere whose radius is about 0.4 of its atom's shortest bond.", "The values with spin–orbit coupling rest on a further run, with no atom moved and the spins started along c. All the others leave it out.", "Moments that are too large can reverse the polarisation's sign, as they do in iron.", "r²SCAN puts the magnetic metals Cr, Fe and Co too low in energy beside many of their compounds, so one that has been made can seem unstable, most of all where that element is among its competing phases.", "In our tests r²SCAN made most magnetic metals' net moments too large, a few by over half. A weak moment can be several times too large, and even a large one may not be real."], "caution": "Some of these results are doubtful; see the notes after them.", "structure": {"cell": {"a": 4.369, "c": 3.028}, "sites": [["Ti", "2e", 0, 0.5, 0.5], ["Cr", "1a", 0, 0, 0], ["Ir", "1c", 0.5, 0.5, 0]], "relaxed_in": "r²SCAN", "starting_structure": "a calculated one from the Open Quantum Materials Database"}, "values": {"magnetic_order": "ferromagnetic", "kind_of_order_is_decided_in_this_method": true, "net_moment_μB_per_formula_unit": 0.88, "magnetisation_T": 0.18, "site_moments_μB": {"Ti": -0.36, "Cr": 1.63, "Ir": 0.08}, "spin_polarisation_at_fermi_level_percent": -68, "with_spin_orbit": {"sizes_of_spin_moments_μB": {"Ti": 0.36, "Cr": 1.62}, "net_spin_moment_μB_per_formula_unit": 0.87}, "without_it_on_the_same_k_points": {"sizes_of_spin_moments_μB": {"Ti": 0.37, "Cr": 1.63}, "net_spin_moment_μB_per_formula_unit": 0.87}, "list_of_orders": [{"order": "parallel spins", "energy_meV_per_magnetic_atom": 0}, {"order": "spins opposed in none of the Cr–Cr pairs at 3.03 Å and 1/4 at 4.37 Å", "energy_meV_per_magnetic_atom": 32}, {"order": "spins opposed in half of the Cr–Cr pairs at 3.03 Å and none at 4.37 Å", "energy_meV_per_magnetic_atom": 71}, {"order": "spins opposed in none of the Cr–Cr pairs at 3.03 Å and half at 4.37 Å", "energy_meV_per_magnetic_atom": 71}, {"order": "spins opposed in all of the Cr–Cr pairs at 3.03 Å and all at 4.37 Å (1.1 μB on Cr)", "energy_meV_per_magnetic_atom": 149}]}, "ground_state": {"method": "r²SCAN", "program": "dft", "energy_above_hull_meV_per_atom": 18}, "notes_on_the_results": {"notes": ["By their coarse meshes of k-points, the list's energies can be several meV off.", "The polarisation is averaged over about 0.1 eV, and is negative since it favours the minority spin.", "Another structure of this formula, one from the Materials Project in space group Fm-3m, lies 11 meV per atom below the crystal.", "The opposed moments on Ti are too small to count in the order's name, and over 0.5 μB they would make it ferrimagnetic.", "This is the lowest state found from 16 collinear starts. The list's distances and energies, per Cr, are from rougher runs with fewer k-points, on the structure relaxed from parallel spins. With the two compared states relaxed and with the full k-points, the best other state of short period (spins opposed in none of the pairs at 3.03 Å and half at 4.37 Å) lies 72 meV per Cr higher. An order that turns over less often, as with two layers up and two down, or unevenly, as with one spin in four, lies closer to parallel spins, at +32 meV per Cr with the full k-points, but isn't counted as the best other state. The list leaves out further states, from +74 up."]}}